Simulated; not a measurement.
{"formula": "C30H10Eu4O26", "space_group": "P-1", "property": "refractive index and optical absorption", "method": {"name": "r²SCAN+rVV10 by independent particles, moved to HSE06's gap, without excitons, local fields, phonons or spin–orbit coupling", "program": "dft", "known_error": "We have no test on magnets, and in our tests on 54 other crystals with direct gaps over 1.2 eV, it missed the refractive index measured below the gap by 3% on average."}, "notes": ["Spin–orbit coupling, which is left out, splits a partly filled f shell, and may change the gap and this spectrum markedly.", "The onsets share the error of HSE06's gap. We have no test on trivalent europium, whose empty 4f level may set the gap, and in our tests on three chalcogenides of divalent europium, whose gaps start from 4f levels, HSE06 was 1 to 1.5 eV narrower than the measured gap.", "Coordinates of k are in the reciprocal axes of the conventional cell.", "The remaining notes are on the crystal's structure and ground state.", "r²SCAN puts Eu's filled 4f levels too high, which narrows the gap of a compound of divalent Eu or closes it, and its volume can be 5% too small. It also binds trivalent Eu too weakly, by about 0.6 eV for each Eu atom beyond its usual error, in our test against measurement.", "Beside the open 4f shell of trivalent Ce, Eu or Yb, the gap in r²SCAN+rVV10 usually opens at the 4f levels, and was 4 to 8 times too narrow in our tests on five oxides.", "r²SCAN+rVV10 can choose the wrong magnetic order, or give one to a crystal that really has none."], "caution": "The crystal's structure or ground state is in some doubt; see the notes after the results.", "values": {"refractive_index_at_long_wavelengths": 1.85, "electronic_permittivity": 3.42, "refractive_index_at_589_nm": 2.04, "refractive_index_at_589_nm_by_polarisation": {"at 7° from a": 1.9, "nearly perpendicular to the ab plane": 2.05, "at 23° from b": 2.16}, "birefringence_at_long_wavelengths": 0.198, "birefringence_at_589_nm": 0.256, "abbe_number": null, "onset_of_direct_absorption_at_1_per_μm_eV": 2.24, "onset_above_band_gap_eV": 0.06, "onset_of_direct_absorption_at_10_per_μm_eV": 2.37, "direct_absorption_at_589_nm_per_μm": 0, "efficiency_of_an_ideal_solar_cell_0.5_μm_thick_by_direct_absorption_percent": 17.8}, "structure": {"cell": {"a": 7.444, "b": 10.309, "c": 11.467, "alpha": 111.25, "beta": 92.76, "gamma": 111}, "sites": [["Eu", "2i", 0.1986, 0.4144, 0.4403], ["Eu", "2i", 0.2442, 0.1008, 0.1352], ["H", "2i", 0.0891, 0.9335, 0.7458], ["H", "2i", 0.1647, 0.8358, 0.7943], ["H", "2i", 0.1632, 0.3337, 0.7542], ["H", "2i", 0.1713, 0.9927, 0.4473], ["H", "2i", 0.3412, 0.7008, 0.2038], ["C", "2i", 0.0704, 0.1932, 0.9108], ["C", "2i", 0.1434, 0.7597, 0.4973], ["C", "2i", 0.1743, 0.3599, 0.9488], ["C", "2i", 0.2095, 0.4139, 0.8535], ["C", "2i", 0.1998, 0.4267, 0.1903], ["C", "2i", 0.2248, 0.4652, 0.0767], ["C", "2i", 0.2995, 0.5688, 0.8818], ["C", "2i", 0.3077, 0.6198, 0.1052], ["C", "2i", 0.3159, 0.9956, 0.4697], ["C", "2i", 0.3277, 0.6179, 0.7734], ["C", "2i", 0.3307, 0.8757, 0.4927], ["C", "2i", 0.3511, 0.6732, 0.01], ["C", "2i", 0.4358, 0.24, 0.4574], ["C", "2i", 0.4526, 0.8436, 0.0592], ["C", "2i", 0.4816, 0.1196, 0.4774], ["O", "2i", -0.015, 0.8968, 0.2039], ["O", "2i", 0.0097, 0.2168, 0.5106], ["O", "2i", 0.0301, 0.1441, -0.0005], ["O", "2i", 0.0479, 0.8358, 0.7523], ["O", "2i", 0.093, 0.4703, 0.2614], ["O", "2i", 0.1413, 0.6467, 0.5197], ["O", "2i", 0.2751, 0.5167, 0.6625], ["O", "2i", 0.2998, 0.1974, 0.364], ["O", "2i", 0.3038, 0.3633, 0.2196], ["O", "2i", 0.3739, 0.096, 0.9543], ["O", "2i", 0.363, 0.9167, 0.1242], ["O", "2i", 0.4035, 0.7598, 0.8], ["O", "2i", 0.4904, 0.6238, 0.4626]], "relaxed_in": "r²SCAN+rVV10", "starting_structure": "a measured one from the Crystallography Open Database"}, "ground_state": {"method": "r²SCAN+rVV10", "program": "dft", "energy_above_hull_meV_per_atom": 142, "magnetic_order": "ferromagnetic", "kind_of_order_is_decided_in_this_method": false}, "notes_on_the_results": {"notes": ["Every transition is moved up by 1.96 eV, which makes the least direct gap 2.18 eV, as in HSE06. That is also its band gap.", "The transition across r²SCAN+rVV10's least direct gap, at the zone-boundary point k = (0, 0.5, −0.5), is forbidden or nearly so: its Kane energy 2|p|²/m is under 0.01 eV. No transition at that point up to 3.0 eV higher has a mean Kane energy of 1 eV.", "Some polarisation reaches 1 per μm at 2.18 eV, and at 2.28 eV all of them do, a spread of 0.10 eV. The first polarisation lies at 50° from b and the last at 14° from b, 44° apart.", "Up to 9 eV, the mean ε₂, smoothed by 0.1 eV, has peaks of 1.4 at 2.4 eV, 4.5 at 5.8 eV, 2.6 at 6.7 eV and 1.7 at 7.5 eV.", "The mean index doesn't rise from 656 nm to 486, where it is 1.96 and 1.87, so it has no Abbe number.", "Sunlight (AM1.5G) offers 11.0 mA/cm² above the band gap of 2.18 eV, of which a film 500 nm thick on a mirror, with no reflection at its front, absorbs 10.3. With only the radiative loss of a perfect absorber with that gap, a film's efficiency would be 17.8%. That is as uncertain as the absorption near the edge.", "The shift exceeds the gap that it corrects, so the strength of the absorption near the edge is uncertain. Where that absorption is strong, the index is uncertain too, even at long wavelengths. In a magnet one shift for all transitions is crude, and those within an ion's own shell, which colour many such crystals, are missing. Local fields, which are strong in a molecule or a molecular ion, would lower the index most along its bonds, and can halve the birefringence, though they hardly changed a carbonate's. r²SCAN+rVV10 misplaces the f levels of Eu, so the transitions from or to them are unreliable.", "The remaining notes are on the crystal's structure and ground state.", "Its Eu has a moment of about 6 μB, which marks it as trivalent, or nearly so. The real trivalent ion has no moment in its ground state, since its orbital moment, which is left out here, cancels its spin. r²SCAN+rVV10 also puts its one empty majority-spin 4f level at or just above the Fermi level, which closes any real gap or makes it far too narrow.", "The magnetic order is undecided, since the lowest states are too close to rank with confidence.", "The gap depends on the order: in r²SCAN+rVV10 and on the same k-points, another state, with opposed spins and no net moment, has a gap that is 0.05 eV wider."]}, "run_times": {"this_property": ["HSE06 single point with band energies (70 atoms, 12 k-points, bands at 6 k-points, spin-polarised): 2.1 min on 32 vCPUs (AMD EPYC).", "r²SCAN+rVV10 single point with independent-particle optics (70 atoms, 64 k-points, 413 bands, k·p interpolation between the k-points, spin-polarised): 7.2 min on 16 vCPUs (AMD EPYC).", "r²SCAN+rVV10 single point with independent-particle optics (70 atoms, 64 k-points, 1 k-point for the optics, 126 empty bands, spin-polarised): 13 min on 32 vCPUs (Intel Xeon).", "Together these used 10 vCPU-hours."]}}